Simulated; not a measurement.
{"property": "adsorption energy", "adsorbate": "HBr", "adsorbate_name": "hydrogen bromide", "adsorbate_formula": "HBr", "surface": "bare rutile SnO₂(110)", "series": ["Adsorption of the hydrides of Ge, As, Se and Br on bare rutile SnO₂(110), changing the element", "Adsorption of the hydrogen halides on bare rutile SnO₂(110), changing the halogen", "Adsorption of HBr on bare oxides, changing the oxide", "Adsorption of HBr on the bare (110) faces of rutile oxides, changing the metal", "Adsorption of HBr on rutile SnO₂(110), changing how the surface is ended"], "definition": "The energy of the slab with one adsorbate, less those of the relaxed clean slab and the free adsorbate, so that a negative one means binding. It has no zero-point, thermal or spin–orbit term.", "method": "Plane-wave PAW DFT, with a dipole correction and Gaussian smearing of 0.01 eV, extrapolated to none. r²SCAN+rVV10 relaxed the slabs at a cutoff of 570 eV with the Γ point. rev-vdW-DF2, RPBE-D3, HSE06-D3 and ωB97M-V are self-consistent single points on those structures, at 510 eV (570 for ωB97M-V). D3 is the dftd3 library's, with zero damping for RPBE and Becke–Johnson damping for HSE06. The free adsorbate is in a box, at Γ. The DFT code's cutoffs are the middle of a smooth edge, and its single points have its search for lower electronic states. The slab's runs have no spin, and that with the adsorbate was tested for a magnetic state.", "slab": "The slab was cut from the bulk crystal, with 4 trilayers, of which the lowest 2 are held. Its back is bare and relaxed. Its cell has 96 O and 48 Sn, and one adsorbate on one side, which is 0.78 per nm².", "search": "The learned potential PET-MAD with D3 proposed poses from 80 starts and 24 further moves, and a second search proposed other sites for a product. DFT took a few steps in 15 trials, and went on to relax 8. The search was for the whole molecule, and didn't look for its reactions, whose products may lie much lower. Starts were put in contact, so a barrier may lie between the gas and a structure here.", "known_errors": "Against 25 measured energies of small molecules on bare MgO, TiO₂ and ZnO, r²SCAN+rVV10 passed our check. It missed them by 0.12 eV on average (20% of their mean), always binding too strongly, and changes between like cases by 0.08 eV (23%). The other methods' errors in the energies were 9% in rev-vdW-DF2, 17% in RPBE-D3, 24% in HSE06-D3 and 19% in ωB97M-V. None of those adsorbates split or took the slab's atoms, so this case counts as unchecked. In 76 adsorptions of molecules on silicon and, less often, its oxide and nitride, mostly weak ones, the mean differences from our values corrected to CCSD(T) were 8% (0.05 eV) for r²SCAN+rVV10, 10% for rev-vdW-DF2, 12% for ωB97M-V, 15% for RPBE-D3 and 17% for HSE06-D3. In 70 random cases, two searches that were at least as thorough as this one differed by over 0.05 eV in five (by up to 1.2 eV, or about 50%), and in a sixth only one of them found a minimum with the molecule whole. So a lower structure is missed in a few per cent or more. In 25 cases, 1.3 to 2 times the area moved the energy by 0.02 eV on average (1%), and 0.19 at most. In 27 cases on nine crystalline faces, a slab half as thick again moved it by 0.01 eV on average (1%) and 0.08 at most, but on rutile TiO₂(110) the thickness moved it by up to 0.3 eV (12%).", "notes": ["Binding on this face changes with the number of layers. On the bare slab, split water is bound about 0.1 eV (6%) more weakly than with five or six."], "outcome": "No start stayed whole when DFT relaxed it, even one that began with no bond to the surface, so there is no value for the whole adsorbate. The rest is for the lowest product of those starts or of the same at other sites, which needn't be the lowest that there is.", "energy_of_that_product_eV": {"r²SCAN+rVV10": -2.61, "rev-vdW-DF2": -2.26, "RPBE-D3": -2.19, "HSE06-D3": -2.7, "ωB97M-V": -2.68}, "agreement": "The 5 functionals agree on the sign. They span 0.51 eV, or 20% of r²SCAN+rVV10's value.", "in_r²SCAN+rVV10": {"geometry": {"about": "A bond here is a distance within 0.4 Å of the sum of two covalent radii, or 0.3 Å with H.", "binding": "It is split into Br (bonded to the surface's Sn) and H (bonded to the surface's O). Within the adsorbate 1 Br–H bond opened.", "bonds_to_the_surface": {"adsorbate Br to surface Sn (which had bonds to 5 O)": {"ang": [2.55], "bond_index_ICOBI": [0.7]}, "adsorbate H to surface O (which had bonds to 2 Sn)": {"ang": [0.98], "bond_index_ICOBI": [0.75]}}, "hydrogen_bonds_ang": [{"surface O–H···Br": 2.47}], "height_of_its_lowest_Br_over_the_outermost_O_ang": 1.19, "largest_move_in_the_slab_but_for_H_ang": {"Sn": 0.21}, "shortest_distance_to_its_periodic_images_ang": 10.53}, "rVV10's_term_within_the_whole_eV": -0.22, "bader_charges_e": {"net_on_the_adsorbate's_atoms": 0.09, "at_its_closest_bonds_before_and_after": {"adsorbate Br": [-0.13, -0.53], "surface Sn (which had bonds to 5 O)": [2.53, 2.46], "adsorbate H": [0.13, 0.62], "surface O (which had bonds to 2 Sn)": [-1.22, -1.27]}}, "dipole_of_the_free_adsorbate_debye": 0.83, "shift_of_the_vacuum_level_on_adsorption_eV": -0.03, "structure": {"about": "In Å, from the slab's nearest atom, with z along the outward normal.", "cell_ang": [[11.709, 0.0, 0.0], [4.018, 10.997, 0.0], [0.0, 0.0, 30.0]], "adsorbate": ["Br 1.79 -2.56 1.18", "H 0.41 -0.59 0.67"], "nearest_atoms_of_the_slab": ["O 0.00 0.00 0.00", "Sn 1.92 -2.74 -1.36", "Sn 1.36 0.97 -1.29", "Sn -1.38 -0.95 -1.29", "O 2.52 -0.73 -1.44", "O -0.18 -2.62 -1.44", "O 2.60 1.84 -0.02", "O -2.62 -1.81 -0.02", "O -0.05 0.07 -2.58", "O 1.28 -4.71 -1.37", "O 3.99 -2.82 -1.37", "O 3.83 -5.47 -0.02", "O -2.50 0.82 -1.27", "O 0.09 2.63 -1.27"]}}, "orbital_levels_from_the_vacuum_eV": {"about": "A thin slab's edges differ from a thick crystal's, and may be those of either face. An empty level within 1.2 eV of the vacuum is left out.", "r²SCAN+rVV10": {"clean_slab_over_the_whole_zone": {"highest_filled": -7.83, "lowest_empty": -6.4}, "free_adsorbate": {"highest_filled": -7.74}, "with_the_adsorbate_on_the_mesh": {"highest_filled": -7.75, "lowest_empty": -6.33, "shares_of_those_on_the_adsorbate": [0.26, 0.01]}}, "HSE06": {"clean_slab_over_the_whole_zone": {"highest_filled": -8.64, "lowest_empty": -6.22}, "free_adsorbate": {"highest_filled": -8.37}, "with_the_adsorbate_on_the_mesh": {"highest_filled": -8.42, "lowest_empty": -6.14, "shares_of_those_on_the_adsorbate": [0.61, 0.01]}}}, "runs_below": "They are those on the slab with its adsorbate, and any that ran out of memory. The references' had like inputs, and are left out with their warnings. The first steps were stopped after six on purpose, which the DFT code can call a failure.", "run_times": ["search for poses with the learned potential PET-MAD-S 1.6.0 and D3 (146 atoms): 755 s on 16 vCPUs (Intel Xeon).", "r²SCAN+rVV10 first steps from several poses in the DFT code, 4 runs (146 atoms): 237 to 430 s each on 8 vCPUs (AMD EPYC).", "r²SCAN+rVV10 relaxation, 8 runs (146 atoms): 111 to 487 s each on 8 vCPUs (AMD EPYC, Intel Xeon).", "relaxations with a learned potential, and not DFT (146 atoms): 29 s on one shared H100.", "r²SCAN+rVV10 single point (146 atoms): 361 s on 8 vCPUs (AMD EPYC).", "rev-vdW-DF2 and RPBE single points (146 atoms): 102 s on 8 vCPUs (AMD EPYC).", "HSE06 single point (146 atoms): 19 s on one H200.", "ωB97M-V single point (146 atoms): 28 s on one H200."]}